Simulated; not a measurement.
{"title": "The resistivity that dilute N adds to Al2Ti", "method": "Plane-wave PAW DFT in our DFT code, at 570 eV with a Fermi–Dirac smearing of 0.1 eV. In a small cell of 72 sites, r²SCAN relaxed each defect from one or more shaken starts with no symmetry, and the lowest end was searched for lower electronic and magnetic states in each functional but LAK, which is run without spin, and only where r²SCAN finds no moment. A moment that gains under 0.01 eV is dropped. That form, and up to two within 0.2 eV of it, were then relaxed with their symmetry held in a large cell of 216 sites at the crystal's own lattice, which chose between them. The resistivity is that of a lone defect in the infinite metal, to all orders in the large cell's self-consistent potential (on 3×3×3 k-points), and is averaged over its equivalent sites and orientations. One at.% is one defect for each 100 of the crystal's atoms. At the Al site 2d, a separate search in that small cell began with the guest in holes beside the empty site, or in the place of an unlike neighbour that had moved onto it. A few of its lowest new ends were further starts, and were ranked in the large cell too. One is taken if it's lower by about 0.02 eV or more. PBEsol, RPBE and LAK take the same structure, scaled to their own volume of the crystal. It's the cold, dilute limit, with no phonons, clusters or Kondo effect, and with no spin–orbit coupling unless that is named.", "our tests": "In our r²SCAN tests on about ten symmetric defects in six good metals, a denser mesh or a smearing of 0.04 eV changed the resistivity by at most 2%, and a cell of half the size by at most 4% (or 5% for one very weak scatterer). On 28 impurities' places, about twice as many fresh starts of the same kinds found nothing lower by more than about 0.01 eV, but other kinds of start often did. The functionals' spread is no bound on the error. Every guest between the sites also had a separate search, which began with it in a host atom's place. That found a lower form for about one in twelve, all in compounds, and their records give that form or tell of it. About half of all the guests between the sites also had a wider search in VASP, which led to a form lower than ours for about 4% of them, so some of the rest probably have one too. Where H, B, C, N, O, F, P, S, Cl or Ar stands for a host atom, it was also searched from farther off that site. That found a lower form or pair at about one site in five, as their records say. Other guests had that search only in a few roomy hosts. About 600 of the searched sites also had a wider search in VASP, which led to a still lower form or pair at about 4% of them, so some of the rest probably have one too.", "lab check": "This method passed its lab check on elemental metals. The main method differed from the measured residual resistivities of 67 solutes and vacancies, in 12 elemental metals, by 30% on average, where our limit for passing is 35%. The 6 vacancies were off by a factor of 1.6 on average (5 too high), and the 12 solutes in cobalt by a factor of 1.6 on average (11 too low). The worst was a magnetic solute, too low by a factor of 4.9 in r²SCAN, but within a quarter in three other functionals. The main method differed from 6 less certain values, among them Ru's only two, by a factor of 2.3 on average. We found no measurement for Rh, Ir or a compound.", "host": {"formula": "Al2Ti", "structure": "space group Cmmm", "space group": "Cmmm (65)", "a, b and c in r²SCAN, Å": [3.916, 12.078, 3.99]}, "defects": [{"defect": "N between the sites", "the added resistivity in the dilute limit, in µΩ·cm per at.%, as a mean over directions": {"r²SCAN": 21.7, "PBEsol": 22.3, "RPBE": 22.8, "LAK": 22.0}, "the methods' range, as % of their mean": 5, "that resistivity along each axis, in r²SCAN": {"a": 16.3, "b": 22.0, "c": 26.7}, "that resistivity from the small cell, in r²SCAN": {"relaxed": 23.6}, "the relaxed defect, in r²SCAN": {"nearest atoms' distances from it, Å (and those of their sites in the perfect crystal)": ["1 Al at 1.99 (1.98)", "2 Al at 2.03 (2.00)", "2 Ti at 2.04 (1.96)", "1 Ti at 2.19 (2.17)"], "largest move of a host atom, Å": 0.08, "swelling of the crystal at a fixed number of sites, Å³, from the stress": 3.4, "Bader charge, e": -2.47, "host atoms' median Bader charges, e": {"Ti": 0.85}}, "search": {"starts": 7, "of which ended in this form": 2, "next lowest ends, in r²SCAN": [{"eV higher, in the small cell": 0.51, "nearest atoms": {"Al": 4, "Ti": 2}, "shortest distance, Å": 1.9}, {"eV higher, in the small cell": 0.72, "nearest atoms": {"Al": 4, "Ti": 2}, "shortest distance, Å": 2.0}, {"eV higher, in the small cell": 1.65, "nearest atoms": {"Al": 2, "Ti": 2}, "shortest distance, Å": 1.82}]}}, {"defect": "N bound to a vacancy on the Ti site", "the added resistivity in the dilute limit, in µΩ·cm per at.%, as a mean over directions": {"r²SCAN": 58.3, "PBEsol": 57.1, "RPBE": 58.2, "LAK": 57.8}, "the methods' range, as % of their mean": 2, "that resistivity along each axis, in r²SCAN": {"a": 41.7, "b": 61.4, "c": 71.8}, "that resistivity from the small cell, in r²SCAN": {"relaxed": 57.5, "with the host's atoms left on their sites": 57.2}, "the relaxed defect, in r²SCAN": {"nearest atoms' distances from it, Å (and those of their sites in the perfect crystal)": ["2 Al at 1.98 (2.00)", "1 Al at 1.99 (1.96)", "2 Ti at 2.02 (1.96)"], "largest move of a host atom, Å": 0.09, "distance from the site's middle, Å": 2.19, "swelling of the crystal at a fixed number of sites, Å³, from the stress": 0.2, "Bader charge, e": -2.39, "host atoms' median Bader charges, e": {"Ti": 0.85}}, "search": {"starts": 8, "of which ended in this form": 2, "next lowest ends, in r²SCAN": [{"eV higher, in the small cell": 0.23, "nearest atoms": {"Al": 3, "Ti": 2}, "shortest distance, Å": 1.94}, {"eV higher, in the small cell": 0.64, "nearest atoms": {"Al": 4, "Ti": 1}, "shortest distance, Å": 1.93}, {"eV higher, in the small cell": 1.06, "nearest atoms": {"Al": 4, "Ti": 1}, "shortest distance, Å": 1.89}]}}, {"defect": "N bound to a vacancy on the Al site 2b", "the added resistivity in the dilute limit, in µΩ·cm per at.%, as a mean over directions": {"r²SCAN": 22.2, "PBEsol": 23.0, "RPBE": 23.3, "LAK": 22.7}, "the methods' range, as % of their mean": 5, "that resistivity along each axis, in r²SCAN": {"a": 14.4, "b": 21.2, "c": 31.1}, "that resistivity from the small cell, in r²SCAN": {"relaxed": 22.7, "with the host's atoms left on their sites": 20.4}, "the relaxed defect, in r²SCAN": {"nearest atoms' distances from it, Å (and those of their sites in the perfect crystal)": ["2 Al at 1.96 (2.00)", "2 Ti at 1.99 (1.96)", "1 Ti at 2.17 (2.11)"], "largest move of a host atom, Å": 0.07, "distance from the site's middle, Å": 2.04, "swelling of the crystal at a fixed number of sites, Å³, from the stress": -0.6, "Bader charge, e": -2.2, "host atoms' median Bader charges, e": {"Ti": 0.85}}, "search": {"starts": 10, "of which ended in this form": 2, "next lowest ends, in r²SCAN": [{"eV higher, in the large cell": 0.11, "nearest atoms": {"Al": 3, "Ti": 2}, "shortest distance, Å": 1.95}, {"eV higher, in the small cell": 0.31, "nearest atoms": {"Al": 2, "Ti": 4}, "shortest distance, Å": 2.02}, {"eV higher, in the small cell": 1.08, "nearest atoms": {"Al": 3, "Ti": 3}, "shortest distance, Å": 1.93}]}}, {"defect": "N in a hole 2.1 Å from a vacancy on the Al site 2d", "the added resistivity in the dilute limit, in µΩ·cm per at.%, as a mean over directions": {"r²SCAN": 18.4, "PBEsol": 18.6, "RPBE": 18.8, "LAK": 18.8}, "the methods' range, as % of their mean": 2, "that resistivity along each axis, in r²SCAN": {"a": 11.3, "b": 18.3, "c": 25.8}, "that resistivity from the small cell, in r²SCAN": {"relaxed": 18.0, "with the host's atoms left on their sites": 18.3}, "the relaxed defect, in r²SCAN": {"nearest atoms' distances from it, Å (and those of their sites in the perfect crystal)": ["2 Al at 1.93 (1.96)", "1 Al at 1.94 (1.89)", "2 Ti at 2.01 (1.89)"], "largest move of a host atom, Å": 0.15, "distance from the site's middle, Å": 2.1, "swelling of the crystal at a fixed number of sites, Å³, from the stress": 1.1, "Bader charge, e": -2.48, "host atoms' median Bader charges, e": {"Ti": 0.85}}, "search": {"starts": 7, "of which ended in this form": 1, "next lowest ends, in r²SCAN": [{"eV higher, in the large cell": 0.1, "nearest atoms": {"Al": 3, "Ti": 2}, "shortest distance, Å": 1.96}, {"eV higher, in the small cell": 1.03, "nearest atoms": {"Ti": 3, "Al": 3}, "shortest distance, Å": 1.95}, {"eV higher, in the small cell": 1.14, "nearest atoms": {"Al": 3, "Ti": 3}, "shortest distance, Å": 1.95}]}}, {"defect": "N bound to a vacancy on the Al site 4j", "the added resistivity in the dilute limit, in µΩ·cm per at.%, as a mean over directions": {"r²SCAN": 33.8, "PBEsol": 33.2, "RPBE": 34.4, "LAK": 33.9}, "the methods' range, as % of their mean": 4, "that resistivity along each axis, in r²SCAN": {"a": 26.4, "b": 32.7, "c": 42.3}, "that resistivity from the small cell, in r²SCAN": {"relaxed": 33.2, "with the host's atoms left on their sites": 34.8}, "the relaxed defect, in r²SCAN": {"nearest atoms' distances from it, Å (and those of their sites in the perfect crystal)": ["1 Al at 1.94 (1.98)", "1 Al at 1.97 (1.87)", "2 Ti at 2.00 (1.96)", "1 Ti at 2.11 (2.17)"], "largest move of a host atom, Å": 0.1, "distance from the site's middle, Å": 2.12, "swelling of the crystal at a fixed number of sites, Å³, from the stress": 0.4, "Bader charge, e": -2.22, "host atoms' median Bader charges, e": {"Ti": 0.85}}, "search": {"starts": 9, "of which ended in this form": 2, "next lowest ends, in r²SCAN": [{"eV higher, in the small cell": 0.48, "nearest atoms": {"Al": 2, "Ti": 4}, "shortest distance, Å": 1.96}, {"eV higher, in the small cell": 0.59, "nearest atoms": {"Al": 2, "Ti": 4}, "shortest distance, Å": 1.95}, {"eV higher, in the small cell": 0.87, "nearest atoms": {"Al": 3, "Ti": 2}, "shortest distance, Å": 1.91}]}}], "where it sits": {"about": "Each place's energy over the lowest one's, in eV, with any host atom that it replaces returned to the crystal. Vibrations are left out, and this doesn't say how much dissolves. The energies depend on the host's chemical potentials, and are given at the two outer bounds, where one of its own point defects costs nothing. A compound that forms a second phase first can stop an eV or more short of either. A functional is left out if those defects lack it, or if in it they would form by themselves. A place that is lowest at both bounds is lowest at any composition, and otherwise these don't settle it.", "at the bound that is rich in Al": {"between the sites": {"r²SCAN": 0.0, "PBEsol": 0.0, "RPBE": 0.0}, "bound to a vacancy on the Ti site": {"r²SCAN": 0.21, "PBEsol": 0.38, "RPBE": 0.15}, "bound to a vacancy on the Al site 2b": {"r²SCAN": 1.57, "PBEsol": 1.61, "RPBE": 1.37}, "in a hole 2.1 Å from a vacancy on the Al site 2d": {"r²SCAN": 1.88, "PBEsol": 1.97, "RPBE": 1.69}, "bound to a vacancy on the Al site 4j": {"r²SCAN": 1.69, "PBEsol": 1.72, "RPBE": 1.46}}, "at the bound that is rich in Ti": {"between the sites": {"r²SCAN": 0.0, "PBEsol": 0.0, "RPBE": 0.0}, "bound to a vacancy on the Ti site": {"r²SCAN": 1.75, "PBEsol": 1.84, "RPBE": 1.55}, "bound to a vacancy on the Al site 2b": {"r²SCAN": 0.8, "PBEsol": 0.87, "RPBE": 0.67}, "in a hole 2.1 Å from a vacancy on the Al site 2d": {"r²SCAN": 1.11, "PBEsol": 1.24, "RPBE": 0.99}, "bound to a vacancy on the Al site 4j": {"r²SCAN": 0.92, "PBEsol": 0.99, "RPBE": 0.76}}, "halfway between those": {"between the sites": {"r²SCAN": 0.0, "PBEsol": 0.0, "RPBE": 0.0}, "bound to a vacancy on the Ti site": {"r²SCAN": 0.98, "PBEsol": 1.11, "RPBE": 0.85}, "bound to a vacancy on the Al site 2b": {"r²SCAN": 1.18, "PBEsol": 1.24, "RPBE": 1.02}, "in a hole 2.1 Å from a vacancy on the Al site 2d": {"r²SCAN": 1.49, "PBEsol": 1.6, "RPBE": 1.34}, "bound to a vacancy on the Al site 4j": {"r²SCAN": 1.31, "PBEsol": 1.36, "RPBE": 1.11}}}, "series": ["The resistivity of N between the sites in conductors for wiring", "The resistivity of foreign atoms between the sites of Al2Ti", "The resistivity of N in place of an atom in conductors for wiring", "The resistivity of foreign atoms on the Ti site of Al2Ti", "The resistivity of foreign atoms on the Al site 2b of Al2Ti", "The resistivity of foreign atoms on the Al site 2d of Al2Ti", "The resistivity of foreign atoms on the Al site 4j of Al2Ti"], "structures, in r²SCAN": {"crystal": {"primitive vectors, Å": [[3.9157, 0.0, 0.0], [0.0, 0.0, 3.9897], [1.9578, -6.0389, 0.0]], "atoms, Å": ["Ti 1.9578 -4.1496 0", "Ti 3.9157 -1.8893 0", "Al 1.9578 0 0", "Al 0 0 1.9949", "Al 1.9578 -2.084 1.9949", "Al 3.9157 -3.9549 1.9949"], "supercell, in primitive vectors": [[-3, 3, 0], [3, 3, 0], [-2, 0, -2]]}, "N between the sites": {"place in the crystal, Å": [1.958, -1.976, 0.0], "nearest atoms, from there": ["N 0 0 0", "Al 0 1.992 0", "Al 0 -0.109 2.024", "Al 0 -0.109 -2.024", "Ti 2.032 0.119 0", "Ti -2.032 0.119 0", "Ti 0 -2.193 0", "Al 1.986 1.998 -2.005", "Al 1.986 1.998 2.005", "Al -1.986 1.998 2.005", "Al -1.986 1.998 -2.005", "Al 1.991 -2.003 2", "Al 1.991 -2.003 -2", "Al -1.991 -2.003 -2", "Al -1.991 -2.003 2", "Ti -1.959 3.85 0", "Ti 1.959 3.85 0", "Al 3.941 -0.109 -2.002", "Al 3.941 -0.109 2.002", "Al -3.941 -0.109 -2.002", "Al -3.941 -0.109 2.002", "Ti -1.958 0.093 3.964", "Ti 1.958 0.093 3.964", "Ti 1.958 0.093 -3.964", "Ti -1.958 0.093 -3.964", "Al 3.955 2.005 0", "Al -3.955 2.005 0"]}, "N bound to a vacancy on the Ti site": {"place in the crystal, Å": [1.958, -4.15, 0.0], "nearest atoms, from there": ["N 0 2.19 0", "Al -1.927 -1.81 0", "Al 1.927 -1.81 0", "Al 0 -1.835 -1.947", "Al 0 -1.835 1.947", "Al 0 1.998 1.971", "Al 0 1.998 -1.971", "Al 2.008 0.154 2.005", "Al 2.008 0.154 -2.005", "Al -2.008 0.154 -2.005", "Al -2.008 0.154 2.005", "Ti 2.018 2.282 0", "Ti -2.018 2.282 0", "Ti 0 -3.75 0", "Ti 3.958 -0.004 0", "Ti -3.958 -0.004 0", "Ti 0 -0.003 3.962", "Ti 0 -0.003 -3.962", "Al 0 4.181 0", "Al 3.924 -1.886 1.989", "Al 3.924 -1.886 -1.989", "Al -3.924 -1.886 -1.989", "Al -3.924 -1.886 1.989", "Al 1.957 -1.886 3.977", "Al -1.957 -1.886 -3.977", "Al -1.957 -1.886 3.977", "Al 1.957 -1.886 -3.977"]}, "N bound to a vacancy on the Al site 2b": {"place in the crystal, Å": [1.958, 0.0, 0.0], "nearest atoms, from there": ["N 0 2.036 0", "Ti -1.985 1.903 0", "Ti 1.985 1.903 0", "Ti 1.987 -1.919 0", "Ti -1.987 -1.919 0", "Al 1.951 -0.034 -1.958", "Al 1.951 -0.034 1.958", "Al -1.951 -0.034 1.958", "Al -1.951 -0.034 -1.958", "Al 0 2.027 -1.962", "Al 0 2.027 1.962", "Al 0 -2.066 1.961", "Al 0 -2.066 -1.961", "Al 3.923 -0.022 0", "Al -3.923 -0.022 0", "Al 0 -0.029 3.965", "Al 0 -0.029 -3.965", "Ti 0 -4.132 0", "Ti 0 4.209 0", "Ti -1.944 1.875 -3.941", "Ti 1.944 1.875 -3.941", "Ti 1.944 1.875 3.941", "Ti -1.944 1.875 3.941", "Ti -1.959 -1.901 3.984", "Ti 1.959 -1.901 3.984", "Ti 1.959 -1.901 -3.984", "Ti -1.959 -1.901 -3.984"]}, "N in a hole 2.1 Å from a vacancy on the Al site 2d": {"place of the site that lost its atom, Å": [0.0, 0.0, 1.995], "nearest atoms, from there": ["N 0 0 -2.098", "Al 1.911 0 -1.849", "Al -1.911 0 -1.849", "Al -1.908 0 1.912", "Al 1.908 0 1.912", "Ti 0 -1.946 1.995", "Ti 0 1.946 1.995", "Ti 0 2.006 -2.008", "Ti 0 -2.006 -2.008", "Al 1.926 2.108 0.026", "Al -1.926 2.108 0.026", "Al 1.926 -2.108 0.026", "Al -1.926 -2.108 0.026", "Al 3.917 0 0.022", "Al -3.917 0 0.022", "Al 0 0 3.944", "Al 0 3.978 0.012", "Al 0 -3.978 0.012", "Al 0 0 -4.04", "Ti 3.869 1.888 -1.981", "Ti -3.869 1.888 -1.981", "Ti 3.869 -1.888 -1.981", "Ti -3.869 -1.888 -1.981", "Ti 3.907 1.891 1.994", "Ti -3.907 1.891 1.994", "Ti 3.907 -1.891 1.994", "Ti -3.907 -1.891 1.994"]}, "N bound to a vacancy on the Al site 4j": {"place in the crystal, Å": [1.958, -2.084, 1.995], "nearest atoms, from there": ["N 0 0.104 -2.121", "Al 1.94 -1.838 0.012", "Al -1.94 -1.838 0.012", "Al 0 2.036 -1.926", "Al 0 2.032 1.943", "Ti 0 -2.006 -1.978", "Ti -1.984 0.177 2", "Ti 1.984 0.177 2", "Ti 1.998 0.211 -2.021", "Ti -1.998 0.211 -2.021", "Ti 0 -2.047 1.998", "Al 1.98 2.067 0.018", "Al -1.98 2.067 0.018", "Al 3.916 0.003 0.003", "Al -3.916 0.003 0.003", "Al 0 -3.932 -0.003", "Al 0 0.006 3.963", "Al 0 0.007 -4.087", "Al 0 4.155 0.016", "Ti -1.946 3.939 -1.99", "Ti 1.946 3.939 -1.99", "Al -1.961 -1.87 3.99", "Al 1.961 -1.87 3.99", "Al -1.955 -3.943 -1.987", "Al 1.955 -3.943 -1.987", "Al 1.956 -3.944 1.99", "Al -1.956 -3.944 1.99"]}}, "run_times": ["r²SCAN relaxation of the perfect crystal in our DFT code (6 atoms): 32 s on 8 vCPUs (AMD EPYC).", "r²SCAN relaxations from several starts, without symmetry, in our DFT code, 6 runs (72 to 73 atoms): 492 to 1,916 s each on 16 vCPUs (AMD EPYC, AMD EPYC 9755, Intel Xeon).", "r²SCAN search for lower electronic states in our DFT code, 5 runs (72 to 73 atoms): 256 to 657 s each on 16 vCPUs (AMD EPYC, AMD EPYC 9755, Intel Xeon, Intel Xeon 6975P-C).", "PBEsol stresses of the perfect crystal, for its volume, in our DFT code (6 atoms): 42 s on 8 vCPUs (AMD EPYC).", "PBEsol search for lower electronic states in our DFT code, 5 runs (72 to 73 atoms): 85 to 250 s each on 16 vCPUs (AMD EPYC, Intel Xeon, Intel Xeon 6975P-C).", "RPBE stresses of the perfect crystal, for its volume, in our DFT code (6 atoms): 44 s on 8 vCPUs (AMD EPYC).", "RPBE search for lower electronic states in our DFT code, 5 runs (72 to 73 atoms): 185 to 314 s each on 16 vCPUs (AMD EPYC 9755, Intel Xeon, Intel Xeon 6975P-C).", "r²SCAN relaxation in our DFT code, 7 runs (216 to 217 atoms): 246 to 732 s each on 16 vCPUs (AMD EPYC, AMD EPYC 9755, Intel Xeon, Intel Xeon 6975P-C).", "r²SCAN residual resistivity in our DFT code, 14 runs (72 to 217 atoms): 79 to 1,051 s each on 16 vCPUs (AMD EPYC, AMD EPYC 9755, Intel Xeon, Intel Xeon 6975P-C, Intel Xeon Platinum 8488C).", "PBEsol residual resistivity in our DFT code, 5 runs (216 to 217 atoms): 312 to 667 s each on 16 vCPUs (AMD EPYC, AMD EPYC 9755, Intel Xeon).", "RPBE residual resistivity in our DFT code, 5 runs (216 to 217 atoms): 298 to 1,260 s each on 16 vCPUs (AMD EPYC, Intel Xeon, Intel Xeon Platinum 8259CL).", "LAK stresses of the perfect crystal, for its volume, in our DFT code (6 atoms): 41 s on 8 vCPUs (AMD EPYC).", "LAK residual resistivity in our DFT code, 5 runs (216 to 217 atoms): 317 to 739 s each on 16 vCPUs (AMD EPYC, Intel Xeon).", "r²SCAN single point on the perfect supercell in our DFT code, 2 runs (72 to 216 atoms): 17 to 56 s each on 16 vCPUs (AMD EPYC).", "PBEsol single point on the perfect supercell in our DFT code (216 atoms): 39 s on 16 vCPUs (AMD EPYC).", "RPBE single point on the perfect supercell in our DFT code (216 atoms): 32 s on 16 vCPUs (AMD EPYC).", "r²SCAN stresses of the perfect crystal, for its volume, in our DFT code (6 atoms): 106 s on 8 vCPUs (AMD EPYC)."]}